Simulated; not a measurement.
{"material": "amorphous SiO₂/largely crystalline HfO₂ with an oxide layer of 75% Be and 25% Ce", "family": "dipole layers between amorphous silica and largely crystalline hafnia", "design": {"dopant": "Be", "codopant": "Ce", "share": 25}, "added_cations_1e14_per_cm2": {"Be": 5.44, "Ce": 1.81}, "method": "Learned potentials made this structure. NEP89 quenched the two films, and PET-MAD relaxed them, and then, with every mass set to 25 u, melted the middle of the stack at 5000 K, held it at 3200 K for 4.5 ps, cooled it to 1400 K in 9 ps and then to 100 K, and relaxed it. r²SCAN in our DFT code at 500 eV (PAW, Γ point, dipole correction) then relaxed it for up to 12 steps, towards 0.12 eV/Å. Atoms tagged 0 stayed where the potentials put them, and those tagged 2 moved as one body. The undoped stacks' and crystalline oxides' values were calculated beforehand in our DFT code, with the same PAW files. A threshold shift is the vacuum step of a blank, which is the same stack with a layer of HfO₂, less this stack's.", "check_against_measurements": {"summary": "This method missed its check against measured shifts twice. At first, against the stack with no layer, only three of La, Al, Y, Mg and Sc had the right sign, where four were asked. The blank was brought in after that, and Ti, Ta, Sr and three lanthanides were tried, the last with Y standing in for them in the melt. Differences between layers were then 0.32 V off (root mean square), where 0.25 was allowed and predicting no change gives 0.44. Against the blank, ten of the 11 shifts were too negative, and two of the three measured as positive weren't reproduced. The most negative shift was about twice the largest reported for it, and for the four new elements with negative measured shifts, differences were no better than predicting none. So the check supports a large change's direction, and not its size. Most measured doses are unknown, and two values are inferred from abstracts. The other elements, and the gap, thickness and energy, are unchecked.", "properties": {"threshold shift": {"bar": "missed, with differences between layers 0.32 V off, where 0.25 was allowed and predicting no change gives 0.44, and two of three measured positive shifts not reproduced", "least_change_taken_as_resolved": "0.75 V"}}}, "limits": "There is no silicon channel, gate metal or fixed charge, and the layer was put at the interface by hand. The potentials have no explicit long-range electrostatics. PET-MAD's energies favour large dipoles more than r²SCAN's do, so it probably exaggerates differences between layers. The slab's free faces can set its gap. The melt's height is fixed by an assumed volume for each oxide, which the added thickness mostly repeats.", "zero_of_the_shifts": "The blank only adds HfO₂ to HfO₂, which should shift nothing, yet its vacuum step lies 0.26 ± 0.05 V from that of the stack with no layer, for an unknown cause. So the zero of these shifts is unsure by about that much, and those from the blank were mostly more negative than the measured ones. This layer's mean shift is negative from the blank and positive from the stack with no layer, so the calculation doesn't show which way it moves a threshold.", "cells": 124, "threshold_shift_V": {"mean": -0.1, "standard_error": 0.067}, "added_thickness_angstrom": {"mean": 1.576, "standard_error": 0.018}, "slab_gap_r2SCAN_plus_HSE06_opening_eV": {"mean": 2.676, "standard_error": 0.041}, "energy_per_cation_from_crystalline_oxide_eV": {"mean": 0.473, "standard_error": 0.03}, "single_cells_shifts_V": [0.52, -1.93, -0.33, -1.44, -0.93, 0.83, 0.05, 0.48, 0.66, 0.68, 0.21, -0.55, -0.12, 0.16, 0.16, 0.55, -0.92, -1.14, 0.21, 0.06, -0.28, -0.6, 0.08, 0.88, -0.19, -0.29, -0.66, -0.25, 0.35, -0.48, 0.07, -0.13, 0.2, -0.52, 0.89, -0.27, -0.59, -0.43, 0.02, -1.37, 0.44, -1.14, 0.33, -0.38, 0.14, 0.95, 2.13, 0.73, -0.14, 0.75, -0.27, -0.47, 1.2, -0.34, -0.03, -0.88, -1.16, 0.05, -0.8, 0.67, 0.6, -1.16, 0.56, 0.73, 0.83, -0.36, -1.67, 0.81, -1.73, 0.74, 0.27, 0.55, -0.2, -1.06, -1.06, -1.13, -1.24, -0.14, 0.22, 0.82, -0.13, -0.09, 0.55, -0.53, -1.14, 0.29, -0.6, -0.68, -1.82, -0.35, -0.04, 0.25, 0.21, -0.28, -1.14, -0.48, -1.29, -1.12, -0.02, -0.29, 1.61, -0.84, 0.71, 0.57, -0.01, 0.3, 0.8, -1.13, 0.79, 0.89, -0.06, -0.71, -0.16, -0.47, 0.65, 0.46, -0.07, 0.17, 1.29, -0.12, -0.12, 0.18, 0.23, -0.4], "report": "Means over 124 cells, each ± its standard error. Learned potentials melted, quenched and relaxed them, and r²SCAN relaxed their middles further.\nLeft out: 4 because the gap was under 0.2 eV.\nThreshold shift from the blank: −0.10 ± 0.07 V. Single cells scatter by 0.74 V, with quartiles of −0.54, −0.08 and +0.47 V.\nThat is a dipole of −0.04 ± 0.02 D for each added cation, counted positive where the hafnia's side is positive.\nFrom the stack with no layer, the shift would be +0.15 ± 0.07 V. The check against measurements didn't settle which zero is better. The two zeros give opposite signs here.\nFormal ionic charges on the same atoms, with no electronic screening, would give −1.00 ± 0.29 V from the blank.\nIn 4 of the cells, HSE06 at fixed atoms moves the shift by −0.05 ± 0.02 V. That isn't included.\nNo measured shift was compared for Be.\nNo measured shift was compared for Ce.\nBe: effective coordination number 3.2, with Be–O bonds of 1.58 Å. Of its oxygens, 46% also bind Si and 58% Hf. Its depths have a standard deviation of 2.1 Å.\nCe: effective coordination number 4.6, with Ce–O bonds of 2.21 Å. Of its oxygens, 45% also bind Si and 56% Hf. Its depths have a standard deviation of 1.6 Å.\nAgainst the stack with no layer, Si–O–Si bridges change by −2.9 ± 0.2 a cell, and oxygens on just one Si by +6.1 ± 0.4. Against the blank, whose HfO₂ itself opens about two bridges, they change by −0.9 ± 0.2 and +2.1 ± 0.4.\nThickness added to the stack with no layer: +1.58 ± 0.02 Å. The melt was held 1.53 Å taller, by an assumed 21.1 Å³ for each added cation with its oxygen, so this thickness mostly repeats an input.\nGap of the whole slab: 2.68 ± 0.04 eV, against 5.09 in the blank. It is r²SCAN's mean of 1.21 eV, plus the 1.47 eV that HSE06 adds in 4 of the cells.\nIn r²SCAN the highest filled state lies 94% on O, with 31% in the two unmelted outer layers. In r²SCAN the lowest empty state lies 96% on Ce, with 0% in the two unmelted outer layers. A state's shares are as our DFT code divides it among the atoms, and another division would give other shares.\nEnergy to take in a cation from BeO (space group 186, relaxed in r²SCAN in VASP) and CeO₂ (space group 225, relaxed in r²SCAN in VASP): +0.47 ± 0.03 eV. It includes what the fast quench leaves in the glass.\nr²SCAN's root mean square force on the melted atoms was 0.21 eV/Å before it relaxed them. The largest force left in a cell has a median of 0.09 eV/Å, and is at most 1.33.", "run_times": ["melt and quench of 2 cells with the learned potential PET-MAD, 64 runs (162 atoms): 1,854 to 4,591 s each on 4 vCPUs (AMD EPYC, Intel Xeon).", "r²SCAN relaxation in our DFT code, 128 runs (162 atoms): 320 to 6,192 s each on 16 vCPUs (AMD EPYC, Intel Xeon).", "HSE06 single point in our DFT code, 4 runs (162 atoms): 455 to 1,738 s each on 16 vCPUs (AMD EPYC, Intel Xeon)."]}